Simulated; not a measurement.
{"formula": "Ba3CaRhO6", "space_group": "R-3c", "property": "band gap and magnetic moments under pressure", "method": {"name": "r²SCAN, from cells of slightly less and more volume with the shape and atoms relaxed, at 0 K", "program": "dft", "known_error": "In our tests of r²SCAN on nine mostly stiff crystals without moments, the gap's dE/d ln V was on average 1.0 eV from the measured one and its dE/dP 7 meV per GPa, though a soft crystal's error per GPa can be many times that, and those tests say nothing of a magnet's slopes."}, "notes": ["The remaining notes are on the crystal's structure and ground state.", "r²SCAN can choose the wrong magnetic order, or give one to a crystal that really has none."], "caution": "Some of these results are doubtful; see the notes after them.", "values": {"gap_slope_with_pressure_meV_per_GPa": -9.1, "gap_slope_with_log_volume_eV": 0.94, "least_direct_gap_slope_with_log_volume_eV": 0.86, "log_moment_slope_with_log_volume": 0.14, "hydrostatic_bulk_modulus_GPa": 103}, "structure": {"cell": {"a": 10.241, "c": 11.7}, "sites": [["Ba", "18e", 0.3634, 0, 0.25], ["Ca", "6a", 0, 0, 0.25], ["Rh", "6b", 0, 0, 0], ["O", "36f", 0.0186, 0.168, 0.3943]], "relaxed_in": "r²SCAN", "starting_structure": "a guess, made by putting other elements into another crystal's structure, and relaxing or resizing it with learned potentials"}, "ground_state": {"method": "r²SCAN", "program": "dft", "energy_above_hull_meV_per_atom": 0, "band_gap_eV": 0.15, "magnetic_order": "ferromagnetic", "kind_of_order_is_decided_in_this_method": false}, "notes_on_the_results": {"notes": ["With 1% less and more volume (steps of 0.01 in ln V), and the shape and atoms relaxed, in the same magnetic order, the pressure changes by +1.05 and −1.00 GPa, which is a bulk modulus of 103 GPa. Each 1% of volume changes a by 0.35% and c by 0.30%.", "The r²SCAN gap changes by −10 meV when squeezed and by +9 meV when stretched, so dE/d ln V is 0.94 eV and dE/dP is −9.1 meV per GPa.", "The least direct gap changes by −9 meV when squeezed and by +8 meV when stretched, so its dE/d ln V is 0.86 eV and its dE/dP is −8.3 meV per GPa.", "The integral of the spin density's size, which is 0.10 μB per atom, changes by −0.14% when squeezed and by +0.14% when stretched, so d ln m/d ln V is 0.14. The net moment doesn't change.", "A slope of under 1 eV in the volume is within the method's error, so even its sign is unsure.", "The remaining notes are on the crystal's structure and ground state.", "The magnetic order is undecided, since the lowest states are too close to rank with confidence.", "A distortion to a lower symmetry strains the crystal by up to 0.7% and shifts atoms by up to 0.04 Å, which is averaged out in the structure that is given.", "Without a U, the gap in r²SCAN of a compound with moments on an open d shell can be several times too narrow.", "The ground state leaves out spin–orbit coupling, which is strong on Rh, and can change or remove the moments, and with them the order and any gap."]}, "run_times": {"this_property": ["r²SCAN relaxation in a fixed cell, 7 runs (22 atoms, 120 k-points, spin-polarised): from 31 s (1 step) to 1.7 min (5 steps) on 16 vCPUs, summing to 7.6 min.", "r²SCAN single point with band energies, 3 runs (22 atoms, 120 k-points, spin-polarised): from 50 s (bands at 131 k-points) to 62 s (bands at 120 k-points) on 16 vCPUs (AMD EPYC), summing to 2.9 min.", "Together these used 2.8 vCPU-hours."]}}